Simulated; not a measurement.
{"formula": "Ca3Ga3TaSi2O14", "space_group": "P321", "property": "relaxed structure and ground state", "method": {"name": "LAK", "program": "VASP 6.6.1", "in_general": "The crystal is relaxed with density functional theory in VASP, a plane-wave PAW code, using LAK, a meta-GGA functional, with spin. DFT starts from a learned potential's guess (PET-MAD or PET-OMat) where that lies near the starting structure, and from the starting structure too where the guess goes far. A few collinear magnetic orders are tried wherever a moment survives, and the relaxation keeps the starting symmetry unless such an order lowers it. All this is at 0 K, for perfectly ordered crystals, without zero-point energy, spin–orbit coupling, a Hubbard U or long-range dispersion forces. VASP gives the energies, forces and stresses, and our own optimiser moves the atoms and the cell, with the stress corrected for the finite cutoff."}, "structure": {"cell": {"a": 8.161, "c": 5.004}, "sites": [["Ca", "3e", 0.4229, 0, 0], ["Ga", "3f", 0.7432, 0, 0.5], ["Ta", "1a", 0, 0, 0], ["Si", "2d", "1/3", "2/3", 0.552], ["O", "2d", "1/3", "2/3", 0.233], ["O", "6g", 0.086, 0.2251, 0.2352], ["O", "6g", 0.1558, 0.6775, 0.69]], "relaxed_in": "LAK", "starting_structure": "a measured one from the Crystallography Open Database", "before_relaxation": {"space_group": "P321", "cell": {"a": 8.108, "c": 4.985}, "sites": [["Ca", "3e", 0.4241, 0, 0], ["Ga", "3f", 0.7457, 0, 0.5], ["Ta", "1a", 0, 0, 0], ["Si", "2d", "1/3", "2/3", 0.5502], ["O", "2d", "1/3", "2/3", 0.2305], ["O", "6g", 0.0849, 0.225, 0.2367], ["O", "6g", 0.1572, 0.6806, 0.6871]]}}, "values": {"volume_Å3_per_atom": 12.55, "density_g_per_cm3": 4.55, "formation_energy_eV_per_atom": -2.943, "band_gap_eV": 4.84, "least_direct_gap_eV": 4.95, "magnetic_order": "none"}, "measured": ["Measured at an unlisted temperature: a = 8.108 Å and c = 4.985 Å (Zeitschrift für Kristallographie - New Crystal Structures 218, 389, 2003; COD 8100499). The relaxed volume is 1.7% larger. In the measured cell, the relaxed fractional coordinates put every atom within 0.03 Å of its measured place."], "notes_on_the_results": {"notes": ["Relaxed Ca₃Ga₃TaSi₂O₁₄: space group P321, 23 atoms in the primitive cell, 12.55 Å³ per atom, 4.55 g/cm³", "Neighbours: Ca has 8 O (4 at 2.37 to 2.39 and 4 at 2.70 to 2.89 Å). Ga has 4 O (2 at 1.85 and 2 at 1.87 Å) [GaO₄ tetrahedron, angles 102 to 127°]. Ta has 6 O at 1.99 Å [TaO₆ octahedron, angles 83 to 101°]. Si has 4 O (1 at 1.60 and 3 at 1.65 Å) [SiO₄ tetrahedron, angles 104 to 115°]. O1 has 1 Si at 1.60 Å and 3 Ca at 2.70 Å. O2 has 1 Ga at 1.85 Å, 1 Ta at 1.99 Å (Ga–O–Ta 117°) and 1 Ca at 2.37 Å. O3 has 1 Si at 1.65 Å, 1 Ga at 1.87 Å (Si–O–Ga 123°) and 2 Ca at 2.39 and 2.89 Å. The shortest Ga–Si distance is 3.09 Å, Ga–Ta 3.26 Å, Ca–Si 3.31 Å, Ca–Ta 3.45 Å, Ca–Ga 3.62 Å and Ga–Ga 3.63 Å.", "Formation energy: −2.943 eV per atom, from fcc Ca (space group Fm-3m), α-Ga (space group Cmce), bcc Ta (space group Im-3m), Si (space group Fd-3m) and O₂ molecules.", "Magnetism: no moments survive from a start with parallel spins.", "Band gap (LAK): 4.84 eV, indirect, from a point near k = (0, 0, 0.33) to Γ. The least direct gap is 4.95 eV, at a point near k = (0.07, 0, 0). Here k is in the reciprocal axes of the conventional cell."]}, "run_times": {"this_calculation": ["The learned potential PET-MAD, first guess at the structure, which DFT may not use (23 atoms): 10 s on 4 vCPUs (AMD EPYC).", "VASP, LAK single point, 2 runs (23 atoms): 7.6 min (72 k-points) and 14 min (36 k-points, spin-polarised, light settings) on 4 vCPUs.", "The learned potential PET-OMat, finite-difference Hessian to precondition DFT's relaxation (23 atoms): 13 s on 4 vCPUs (AMD EPYC).", "VASP, LAK relaxation (23 atoms, 36 k-points, 5 steps): 9.1 min on 16 vCPUs (AMD EPYC).", "VASP, LAK single point with band energies (23 atoms, 36 k-points, bands at 79 k-points): 8.0 min on 16 vCPUs (AMD EPYC).", "Together these used 6.0 vCPU-hours."]}}